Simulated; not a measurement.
{"title": "Fe dissolved in Ni₂Al₃", "series": ["Fe in intermetallic compounds, on a host atom's site", "Guests in Ni₂Al₃, on the Al site", "Guests in Ni₂Al₃, on the Ni site"], "method": "Plane-wave PAW DFT in our DFT code, in a neutral periodic cell of the ideal crystal, of fixed size, at 0 K, with no zero-point energy or spin–orbit coupling. The learned potential PET-MAD-S 1.6 proposed starting structures, and gives none of the values. r²SCAN relaxed them with quicker settings: a 2×2×2 k-mesh, a smearing of 0.2 eV, coarser grids, larger cores for a host's late metals, and plane waves that fade out around 390 eV. r²SCAN's energies are single points at those structures, on a 6×6×6 mesh (interpolated from a coarser one) with that cutoff at 510 eV and a search for lower electronic and magnetic states, and are extrapolated from a smearing of 0.1 eV to none. PBEsol, RPBE and optB86b-vdW gave single points on the coarse mesh, with spin only where r²SCAN has moments and with those structures stretched to each one's own lattice, and take r²SCAN's correction for the mesh.", "definitions": "A solution energy is that of putting one guest atom in the crystal, and is positive where that costs energy. The guest comes from body-centred cubic Fe, whose atoms' moments, in μB, are 2.6 in r²SCAN, 2.1 in PBEsol, 2.2 in RPBE and 2.1 in optB86b-vdW. A removed host atom goes to a reservoir at either of two limits. Each is where the host meets that pure element (face-centred cubic Ni; face-centred cubic Al) or, if that comes first, where the other element's vacancies cost nothing. Each method has its own limits, which are named as in r²SCAN. These are outer bounds, which ignore antisites, the host's other compounds and any that the guest would form. A relaxation volume is by how much the defect would swell the crystal at a fixed shape (which the bulk modulus also assumes), from the cell's pressure. The strain energy is roughly what that swelling would take off the solution energy, and hasn't been taken off. A route's highest saddle includes the making of any vacancy, and so is its activation energy in equilibrium, along its easiest direction. Routes and sites that aren't listed aren't compared, and may be lower.", "known_errors": "These solution energies haven't been checked against measurements. In compounds, activation energies were on average 51% off the measured ones, and 9 of 10 were too high. That misses our mark for the values. In tests, a final mesh 1.6 times as dense moved 9 solution energies by 0.03 eV on average (0.9% of their size, and 0.06 eV at most). Cells of twice the size moved 15 solution energies by 0.05 eV on average (1.4% of their size, and 0.19 eV at most). VASP in our DFT code's place moved 9 solution energies by 0.01 eV on average (0.3% of their size, and 0.03 eV at most).", "doubts": ["Some of these results are doubtful; see the notes after them."], "host": {"name": "Ni₂Al₃", "structure": "Ni₂Al₃ type", "space_group": "P-3m1 (164)", "r²SCAN lattice constants, Å": [4.005, 4.005, 4.869], "r²SCAN bulk modulus, GPa": 145, "supercell": "90 sites, at least 11.96 Å from their images", "formation energy, eV per atom": {"r²SCAN": -0.64, "PBEsol": -0.62, "RPBE": -0.6, "optB86b-vdW": -0.62}, "r²SCAN mean Bader charges, e": {"Ni": -2.75, "Al": 1.83}, "r²SCAN chemical potentials, in eV from the pure elements'": {"Ni-rich": {"Ni": 0.0, "Al": -1.06}, "Al-rich": {"Ni": -1.6, "Al": 0.0}}}, "sites": {"on the Ni site": {"solution energy, eV": {"against pure Ni": {"r²SCAN": 1.6, "PBEsol": 1.1, "RPBE": 1.15, "optB86b-vdW": 1.08}, "Ni-rich": {"r²SCAN": 1.6, "PBEsol": 1.1, "RPBE": 1.15, "optB86b-vdW": 1.08}, "Al-rich": {"r²SCAN": 0.0, "PBEsol": -0.45, "RPBE": -0.34, "optB86b-vdW": -0.46}}, "agreement": "r²SCAN, PBEsol, RPBE and optB86b-vdW put its value against pure Ni from 1.08 to 1.60 eV, a spread of 32% of r²SCAN's value.", "in r²SCAN": {"guest's nearest atoms' distances, Å": {"Al": [2.43, 2.43, 2.43, 2.43, 2.44, 2.51, 2.51, 2.51], "Ni": [2.74, 2.74, 2.74]}, "guest's Bader charge, e": -2.96, "guest's Bader volume, Å³": 25.1, "guest's moment, μB": 1.53, "relaxation volume, Å³": 2.1, "guest's moment in the other methods, μB": {"PBEsol": 0.0, "RPBE": 0.7, "optB86b-vdW": 0.0}, "those distances in the perfect crystal, Å": {"Al": [2.42, 2.42, 2.42, 2.42, 2.44, 2.52, 2.52, 2.52], "Ni": [2.72, 2.72, 2.72]}, "guest's distance from the site, Å": 0.02, "largest move of a host atom, Å": 0.02, "strain energy of the fixed cell, eV": 0.0, "atoms around the guest (x y z from it, Å)": "Al 0.00 0.00 2.43; Al 0.00 -2.32 -0.74; Al -2.01 1.16 -0.74; Al 2.01 1.16 -0.74; Al 0.00 0.00 -2.44; Al -2.00 -1.15 0.99; Al 2.00 -1.15 0.99; Al 0.00 2.31 0.99; Ni 0.00 2.33 -1.45; Ni -2.02 -1.16 -1.45; Ni 2.02 -1.16 -1.45"}}, "on the Al site": {"solution energy, eV": {"against pure Al": {"r²SCAN": 1.66, "PBEsol": 1.88, "RPBE": 1.64, "optB86b-vdW": 1.82}, "Ni-rich": {"r²SCAN": 0.59, "PBEsol": 0.85, "RPBE": 0.64, "optB86b-vdW": 0.8}, "Al-rich": {"r²SCAN": 1.66, "PBEsol": 1.88, "RPBE": 1.64, "optB86b-vdW": 1.82}}, "agreement": "r²SCAN, PBEsol, RPBE and optB86b-vdW put its value against pure Al from 1.64 to 1.88 eV, a spread of 14% of r²SCAN's value.", "in r²SCAN": {"guest's nearest atoms' distances, Å": {"Ni": [2.41, 2.41, 2.41, 2.41, 2.41, 2.41], "Al": [2.86, 2.86, 2.86, 2.86, 2.86, 2.86]}, "guest's Bader charge, e": 0.41, "guest's Bader volume, Å³": 12.3, "guest's moment, μB": 3.16, "relaxation volume, Å³": -0.3, "those distances in the perfect crystal, Å": {"Ni": [2.42, 2.42, 2.42, 2.42, 2.42, 2.42], "Al": [2.88, 2.88, 2.88, 2.88, 2.88, 2.88]}, "guest's distance from the site, Å": 0.0, "largest move of a host atom, Å": 0.02, "strain energy of the fixed cell, eV": 0.0, "atoms around the guest (x y z from it, Å)": "Ni 2.00 -1.15 0.72; Ni 2.00 1.15 -0.72; Ni 0.00 -2.30 -0.72; Ni -2.00 1.15 -0.72; Ni 0.00 2.30 0.72; Ni -2.00 -1.15 0.72; Al -1.99 -1.15 -1.71; Al 1.99 1.15 1.71; Al 1.99 -1.15 -1.71; Al -1.99 1.15 1.71; Al 0.00 2.30 -1.71; Al 0.00 -2.30 1.71", "each Wyckoff site's energy over the lowest, with the quicker settings, eV": [["1a", 0.0], ["2d", 0.03]]}}}, "compared": {"Ni-rich": {"lowest of these sites": {"r²SCAN": "Al site", "PBEsol": "Al site", "RPBE": "Al site", "optB86b-vdW": "Al site"}, "each route's highest saddle over the guest on its lowest site, eV": {"by Ni vacancies": {"r²SCAN": 5.47, "PBEsol": 5.01, "RPBE": 4.76, "optB86b-vdW": 4.85}, "by Al vacancies": {"r²SCAN": 3.13, "PBEsol": 2.98, "RPBE": 2.58, "optB86b-vdW": 2.76}}, "lowest of these routes": {"r²SCAN": "by Al vacancies", "PBEsol": "by Al vacancies", "RPBE": "by Al vacancies", "optB86b-vdW": "by Al vacancies"}}, "Al-rich": {"lowest of these sites": {"r²SCAN": "Ni site", "PBEsol": "Ni site", "RPBE": "Ni site", "optB86b-vdW": "Ni site"}, "each route's highest saddle over the guest on its lowest site, eV": {"by Ni vacancies": {"r²SCAN": 2.86, "PBEsol": 3.21, "RPBE": 2.77, "optB86b-vdW": 3.02}, "by Al vacancies": {"r²SCAN": 5.85, "PBEsol": 6.35, "RPBE": 5.55, "optB86b-vdW": 6.08}}, "lowest of these routes": {"r²SCAN": "by Ni vacancies", "PBEsol": "by Ni vacancies", "RPBE": "by Ni vacancies", "optB86b-vdW": "by Ni vacancies"}}}, "notes_on_the_results": {"doubts": ["The route by Ni vacancies has doubts, which its own record lists."]}, "run_times": ["r²SCAN relaxation of the perfect supercell, in our DFT code (90 atoms): 26 s on 16 vCPUs (AMD EPYC).", "r²SCAN single points at the full cutoff, on the fine mesh with a search for lower electronic states, and on the coarse mesh, in our DFT code, 3 runs (90 atoms): 25 to 48 s each on one H100.", "single points in PBEsol, RPBE, optB86b-vdW, in our DFT code, 3 runs (90 atoms): 9 to 28 s each on one H100.", "relaxations of a reference crystal or molecule in each functional, in our DFT code, 8 runs (1 to 5 atoms): 6 to 34 s each on 8 vCPUs (AMD EPYC, Intel Xeon).", "a search for single sites' forms with the learned potential PET-MAD-S 1.6, which only proposes structures, 2 runs (90 atoms): 48 to 85 s each on 4 vCPUs (Intel Xeon).", "r²SCAN relaxations of one site, in our DFT code, 2 runs (90 atoms): 146 to 180 s each on 8 vCPUs (AMD EPYC 9755)."]}